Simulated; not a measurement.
{"formula": "Ba2Ni5Ge4", "space_group": "C2/m", "property": "surface energy and work function", "of": {"face": "(0 0 1)", "termination": "Ba, with Ge at 0.46 Å beneath it as cut"}, "method": {"name": "r²SCAN on a slab", "program": "dft", "known_error": "In our r²SCAN tests, work functions were 0.2 eV too low on average and up to 0.7 (37 faces of 16 crystals), and five elements' mean surface energies within 21% of measurement; compounds' are untested."}, "notes": ["The slab has no spin, so any moment that Ni would take up at the face is left out.", "The surface stress is rough: in our test on one face of a metal, it went from 0.8 to 1.9 N/m with the mesh and the thickness.", "The cut breaks 16.0 Ba–Ge (3.51 Å), 8.0 Ba–Ni (3.80 Å) and 4.0 Ba–Ba (3.89 Å) bonds per nm², for the two new faces together.", "The slab is bare and stoichiometric. A learned potential (PET-OMat) chose its cut and starting positions, from which r²SCAN relaxed it. A reconstruction may have been missed, and no other thickness was tried."], "caution": "The crystal's structure or ground state is in some doubt; see the notes after the results.", "structure": {"cell": {"a": 12.461, "b": 4.019, "c": 9.578, "beta": 118.68}, "sites": [["Ba", "4i", 0.3244, 0, 0.3568], ["Ni", "2a", 0, 0, 0], ["Ni", "4i", 0.1639, 0, 0.9255], ["Ni", "4i", 0.4651, 0, 0.8078], ["Ge", "4i", 0.0323, 0, 0.3022], ["Ge", "4i", 0.3562, 0, 0.9485]], "relaxed_in": "r²SCAN", "starting_structure": "a calculated one from the Materials Project", "slab": {"atoms": 22, "thickness_A": 16.8, "surface_cell": {"a": 4.02, "b": 6.55, "gamma": 107.9}}}, "values": {"surface_energy_J_per_m2": 0.52, "work_function_eV": 2.03, "tensile_surface_stress_averaged_over_directions_N_per_m": 0.4, "outer_atoms_move_out_from_slab_middle_A": {"Ba": -0.13}}, "ground_state": {"method": "r²SCAN", "program": "dft", "energy_above_hull_meV_per_atom": 2, "magnetic_order": "none"}, "notes_on_the_results": {"notes": ["The remaining notes are on the crystal's structure and ground state.", "Learned potentials relaxed some other structures of this formula and put them higher, and DFT didn't calculate them, so one may still be lower."]}, "run_times": {"this_property": ["The learned potential PET-OMat, first guess at the structure, which DFT may not use (11 atoms): 7 s on 4 vCPUs (AMD EPYC).", "The learned potential PET-OMat, screening and relaxations of candidate slabs, 3 runs (at most 112 atoms): from 46 s (1 face) to 3.9 min (14 faces) on 16 vCPUs (AMD EPYC), summing to 5.6 min.", "r²SCAN relaxation in a fixed cell, 3 runs (22 atoms, cell with vacuum): from 27 s (81 k-points, 5 steps) to 51 s (45 k-points, 6 steps) on 16 vCPUs (AMD EPYC), summing to 2.0 min.", "r²SCAN single point, 6 runs: from 27 s (22 atoms, 84 k-points, cell with vacuum) to 66 s (11 atoms, 1,568 k-points) on 16 vCPUs (AMD EPYC), summing to 4.9 min.", "Together these used 3.3 vCPU-hours.", "These runs were for 3 cuts of its faces together."]}}